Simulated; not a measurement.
{"formula": "La3Cu3Zn8", "space_group": "Immm", "property": "orbital make-up of the electronic states", "method": {"name": "r²SCAN, with Löwdin's projections of the states", "program": "our DFT code", "known_error": "In our tests on 61 crystals, our DFT code and VASP agreed within 0.05 eV on a centre and 1 point on a share nine times in ten, but another choice of orbitals often changes a share by 10 to 60% of itself, and typically moves a centre by 0.1 eV, or by 0.3 for an early metal's d and 0.7 for a metal's p."}, "notes": ["Our DFT code projects the states on free atoms' orbitals, made orthogonal by Löwdin's method, and our own script averages over energy, so counts and shares are approximate.", "A shell's centre is the mean energy of the middle 80% of its filled states, over all its element's atoms, and its marks are the means around their 10% and 90% points. Its count includes its share of the bonds, so a formally empty shell has one too.", "In our tests against measurement (in arXiv:1505.05245 and arXiv:2007.11150), r²SCAN put the d states of Zn and Cd 1.6 to 3.2 eV too high.", "Energies are from the Fermi level, and states are counted down to −12 eV, or −17 for La 5d and Zn 3d. A shell may have gaps between its marks, so its centre is a mean and needn't be a level. Weight in a distant band can pull a mark far out, and the centre too.", "Densities of states are of both spins, and are converged to about 5%, except beside narrow peaks and in dips. Those at the Fermi level are averaged over about 0.1 eV, so beside a steep edge they take in its tail.", "The rest of the states lies in shells that aren't named, such as most elements' outer s, or in no orbital, as between the atoms. Most metals' empty p shells aren't projected on, so their neighbours' counts and shares take in part of that weight.", "The d shell of La is wide enough to take in part of the neighbours' states, so its weight in the filled states and at the Fermi level can be too high.", "The f shell of La is empty in the free atom, so its count is mixed in from other states, and its weight in the filled states and at the Fermi level depends much on the projection."], "structure": {"cell": {"a": 4.429, "b": 8.969, "c": 13.076}, "sites": [["La", "2a", 0, 0, 0], ["La", "4i", 0, 0, 0.301], ["Cu", "2d", 0.5, 0, 0.5], ["Cu", "4h", 0, 0.1947, 0.5], ["Zn", "8l", 0, 0.2903, 0.1227], ["Zn", "8l", 0, 0.3541, 0.3398]], "relaxed_in": "r²SCAN", "starting_structure": "a calculated one from the Alexandria database"}, "values": {"filled_shells": {"La 5d": {"electrons_per_atom": 3.0, "centre_eV": -2.21, "lower_mark_eV": -6.0, "upper_mark_eV": -0.3}, "La 4f": {"electrons_per_atom": 0.2, "centre_eV": -1.49, "lower_mark_eV": -5.2, "upper_mark_eV": -0.2}, "Cu 3d": {"electrons_per_atom": 9.8, "centre_eV": -3.0, "lower_mark_eV": -3.7, "upper_mark_eV": -2.4}, "Zn 3d": {"electrons_per_atom": 9.9, "centre_eV": -7.44, "lower_mark_eV": -7.8, "upper_mark_eV": -7.1}}, "states_at_the_fermi_level_per_eV_per_atom": 0.54, "mean_states_per_eV_per_atom_in_ranges_from_the_fermi_level": {"−1.5 to 0 eV": 0.47, "−0.3 to 0 eV": 0.5, "0 to 0.3 eV": 0.57, "0 to 1.5 eV": 0.47}, "shares_at_the_fermi_level_percent": {"La 5d": 51, "La 4f": 5, "Cu 3d": 4, "Zn 3d": 1, "the rest": 39}, "states_at_the_fermi_level_per_eV_per_atom_of_its_element": {"La 5d": 1.28, "La 4f": 0.11, "Cu 3d": 0.091, "Zn 3d": 0.011}}, "ground_state": {"method": "r²SCAN", "program": "our DFT code", "energy_above_hull_meV_per_atom": 57, "magnetic_order": "none"}, "notes_on_the_results": {"notes": ["Within 1.5 eV of the Fermi level the density of states, per eV and atom and averaged over about 0.1 eV, is highest (0.63) at +0.55 eV. Within 1.5 eV of the Fermi level it is lowest (0.31) at the upper end of that range."]}, "run_times": {"this_property": ["Our DFT code, r²SCAN single point with density of states (14 atoms, 9×9×9 k-mesh, 17×17×17 k-mesh for the density of states): 2.2 min on 16 vCPUs (AMD EPYC)."]}}